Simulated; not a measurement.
{"formula": "Y2Co2In", "space_group": "Cmmm", "property": "relaxed structure and formation energy", "method": {"name": "r²SCAN", "program": "dft", "known_error": "On magnetic metals in our tests, it missed measured formation enthalpies by 0.08 eV per atom and volumes by 2% on average. Its competing phases and elements may have used any of our builds. Put on one zero, their energies agreed within 0.13 meV per atom in nine of ten, but about one magnetic run in fifty ended in another state."}, "notes": ["A learned potential took the relaxation's first steps, and DFT finished it. No distortion of lower symmetry was looked for, except any that an order of spins or orbitals brings, so the crystal may be unstable against one.", "The hull is built from a list of measured and predicted phases of these elements, in the same method. Most of those were relaxed by a learned potential and then loosely by DFT, which in a few left the potential's cell as it was.", "In our tests the cohesive energies of 22 transition metals missed by 0.4 eV per atom on average, and a compound carries its elements' errors in proportion.", "The states at the Fermi level are averaged over about 0.1 eV.", "The formation energy is relative to hcp Y (ferromagnetic in r²SCAN, unlike the real metal; the moments lower that metal by about 40 meV per Y atom), ferromagnetic fcc Co (lower in r²SCAN than its usual form) and tetragonal In.", "r²SCAN puts the magnetic metals Cr, Fe and Co too low in energy beside many of their compounds, so one that has been made can seem unstable, most of all where that element is among its competing phases. In our tests, the formation energies of CoSb, Co₂P, Zr₂Co, HfCo₂, FeGe, FeSi and Cr₃Si lay about 0.1 to 0.2 eV per atom above measured ones, but those of Pt's alloys with Cr or Fe (CrPt₃, FePt, FePt₃ and Fe₃Pt) lay about as far below.", "r²SCAN can give a metal moments that are too large, or that the real one lacks, and can choose the wrong order."], "structure": {"cell": {"a": 3.805, "b": 13.941, "c": 3.968}, "sites": [["Y", "4i", 0, 0.1363, 0], ["Co", "4j", 0, 0.2909, 0.5], ["In", "2c", 0.5, 0, 0.5]], "relaxed_in": "r²SCAN", "before_relaxation": {"source": "a calculated one, made by putting other elements into a structure from the Materials Project or the Crystallography Open Database and relaxing it with the learned potential PET-OMat", "space_group": "Cmmm", "cell": {"a": 3.799, "b": 14.1, "c": 3.851}, "sites": [["Y", "4i", 0, 0.1389, 0], ["Co", "4j", 0, 0.2922, 0.5], ["In", "2c", 0.5, 0, 0.5]]}}, "values": {"formation_energy_eV_per_atom": -0.338, "energy_above_hull_meV_per_atom": 13, "cohesive_energy_eV_per_atom": 4.36, "band_gap_eV": 0.0, "states_at_fermi_level_per_eV_per_atom": 0.51, "unenhanced_sommerfeld_coefficient_mJ_per_K2_per_mol_of_atoms": 1.19, "density_g_per_cm3": 6.48, "volume_Å3_per_atom": 21.05, "magnetic_order": "antiferromagnetic", "kind_of_order_is_decided_in_this_method": true, "net_moment_μB_per_formula_unit": 0.0, "dimensions_of_bonding": 3, "is_polar": false, "nearest_neighbours_Å": {"Co–Co": 2.22, "Co–In": 2.92, "Y–Co": 2.93}, "neighbours": {"Y": "6 Co at 2.93 Å, 4 In at 3.34 Å and 5 Y (2 at 3.70 and 3 at 3.80 Å)", "Co": "2 Co at 2.22 Å (118° apart), 1 In at 2.92 Å and 6 Y at 2.93 Å", "In": "2 Co at 2.92 Å (180° apart) and 8 Y at 3.34 Å"}, "shortest_distances_of_other_pairs_Å": {"In–In": 3.8}, "lowest_mixture_of_other_formulas": [{"formula": "Y3In2", "space_group": "I4/mcm", "share_of_atoms": 0.5, "formation_energy_eV_per_atom": -0.592, "structure_is_by_analogy": true}, {"formula": "Y3Co8", "space_group": "Im-3m", "share_of_atoms": 0.308, "formation_energy_eV_per_atom": -0.14, "structure_is_by_analogy": true}, {"formula": "YCo11", "space_group": "I4_1/amd", "share_of_atoms": 0.192, "formation_energy_eV_per_atom": -0.06, "structure_is_from": "our own calculations"}], "energy_above_that_mixture_meV_per_atom": 13}, "notes_on_the_results": {"notes": ["Learned potentials relaxed some other structures of this formula and put them higher, and DFT didn't calculate them. The nearest is in space group Immm, and is estimated to lie about 90 meV per atom higher.", "The relaxed crystal is itself among the listed phases, one built by analogy with a form of Y₂Ni₂In."]}, "run_times": {"relaxation_and_ground_state": ["r²SCAN single point, 2 runs (5 atoms, spin-polarised): 6 s (120 k-points) and 37 s (972 k-points) on 4 vCPUs (Intel Xeon).", "r²SCAN relaxation, 2 runs (5 atoms, spin-polarised): 45 s (972 k-points, 4 steps) and 73 s (384 k-points, 6 steps) on 4 vCPUs.", "r²SCAN single point, 12 runs (light settings): from 7 s (5 atoms, 336 k-points) to 86 s (10 atoms, 162 k-points, spin-polarised) on 4 vCPUs, summing to 5.9 min.", "r²SCAN single point, 4 runs (spin-polarised): from 5 s (10 atoms, 168 k-points, light settings) to 36 s (10 atoms, 540 k-points) on 16 vCPUs, summing to 62 s.", "r²SCAN single point (5 atoms, 384 k-points, spin-polarised, light settings): 3 s on one H100 GPU.", "r²SCAN relaxation, 2 runs (10 atoms, spin-polarised): 40 s (192 k-points, 5 steps) and 73 s (196 k-points, 7 steps) on 4 vCPUs.", "r²SCAN single point with band energies (10 atoms, 540 k-points, bands at 208 k-points, spin-polarised): 22 s on 16 vCPUs (AMD EPYC).", "Together these used 64 vCPU-minutes and 3 s of an H100."]}}